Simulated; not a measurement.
{"formula": "Ba2PdSn2", "space_group": "C2/m", "property": "Bader charges", "method": {"name": "r²SCAN, with Bader's analysis of the density", "program": "our DFT code", "known_error": "In our tests on over 100 crystals, our DFT code's and VASP's mean charges of an element differed by 0.01 e in the median, and by about 0.3 e at most, in perchlorates, where our DFT code's match a calculation with all the electrons."}, "notes": ["Sites are numbered by element in the order of the structure's list, and are given only where an element's atoms differ by 0.05 e or more.", "A Bader charge is not an oxidation state: in a salt it's usually smaller, and in an alloy it also counts how the atoms share the space.", "Our own script averages the atoms' charges, and gives any maximum of the density on a bond between two like atoms of a non-metal or metalloid to those atoms.", "Electrons between the atoms, as in an electride, count as an atom's unless the density has a maximum there.", "The values leave out spin–orbit coupling."], "values": {"mean_charges_e": {"Ba": 1.2, "Pd": -0.95, "Sn": -0.73}, "charges_of_unlike_sites_e": {"Sn1": -0.36, "Sn2": -1.09}, "mean_basin_volumes_Å3": {"Ba": 30.8, "Pd": 27.6, "Sn": 37.9}}, "structure": {"cell": {"a": 12.444, "b": 4.714, "c": 11.988, "beta": 110.17}, "sites": [["Ba", "4i", 0.0305, 0, 0.1688], ["Ba", "4i", 0.1838, 0, 0.6162], ["Pd", "4i", 0.3374, 0, 0.1749], ["Sn", "4i", 0.2842, 0, 0.9349], ["Sn", "4i", 0.4767, 0, 0.6119]], "relaxed_in": "r²SCAN", "starting_structure": "a calculated one from the Alexandria database"}, "ground_state": {"method": "r²SCAN", "program": "our DFT code", "energy_above_hull_meV_per_atom": 81, "magnetic_order": "none"}, "run_times": {"this_property": ["Our DFT code, r²SCAN single point with Bader charges (10 atoms, 288 k-points): 17 s on 16 vCPUs (AMD EPYC)."]}}